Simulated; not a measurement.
{"formula": "Zn2FeRh3O8", "space_group": "R-3m", "property": "electronic permittivity and Born charges", "method": {"name": "HSE06 perturbation theory, with the ions held, on the structure from r²SCAN+U (U = 2.5 eV on Fe), in its magnetic order and averaged over that order's domains", "program": "dft", "known_error": "In our tests of HSE06 on 15 magnetic insulators, beside four in which it gave no value or didn't finish, the electronic permittivity was typically 6% from the measured one, and no crystal's mean error was much over 10%, except in two compounds of Eu, whose values were 20 and 51% too high."}, "notes": ["The indices and the reflectance, at normal incidence, hold well below the gap and above the vibrations, and the polarisability is by Clausius and Mossotti's relation. A single permittivity is a mean over directions, and the single index and the reflectance follow from the mean electronic permittivity. The principal indices are listed lowest first, and the birefringence is their spread.", "Tensors have x along a and y in the plane of a and b, and a Born tensor is that of the atom at its site's listed position, with a row for each direction of the field. An element's sites are numbered in the structure's order.", "The structure's stability wasn't tested in HSE06.", "The remaining notes are on the crystal's structure and ground state.", "In our tests on oxides, the gap in r²SCAN with a U missed measured ones by 0.5 eV on average, and was about as often too wide as too narrow.", "r²SCAN+U can choose the wrong magnetic order, or give one to a crystal that really has none."], "caution": "Some of these results are doubtful; see the notes after them.", "structure": {"cell": {"a": 6.07, "c": 14.383}, "sites": [["Zn", "6c", 0, 0, 0.3792], ["Fe", "3a", 0, 0, 0], ["Rh", "9d", 0.5, 0, 0.5], ["O", "6c", 0, 0, 0.24], ["O", "18h", 0.1539, 0.8461, 0.0856]], "relaxed_in": "r²SCAN+U (U = 2.5 eV on Fe)", "starting_structure": "a guess, made by putting other elements into another crystal's structure, and relaxing or resizing it with learned potentials"}, "values": {"electronic_permittivity": 5.47, "refractive_index": 2.34, "principal_refractive_indices": [2.292, 2.362, 2.362], "birefringence": 0.07, "reflectance_below_the_gap": 0.161, "electronic_polarisability_Å3_per_formula_unit": 21.9, "electronic_permittivity_tensor": [[5.58, 0, 0], [0, 5.58, 0], [0, 0, 5.25]], "born_charges_e": [{"site": "Zn", "mean": 2.41, "tensor": [[2.36, 0, 0], [0, 2.36, 0], [0, 0, 2.5]]}, {"site": "Fe", "mean": 3.98, "tensor": [[3.04, 0, 0], [0, 3.04, 0], [0, 0, 5.88]]}, {"site": "Rh", "mean": 2.48, "tensor": [[2.0, 0, 0], [0, 3.68, -0.2], [0, -0.17, 1.76]]}, {"site": "O1", "mean": -2.02, "tensor": [[-2.07, 0, 0], [0, -2.07, 0], [0, 0, -1.9]]}, {"site": "O2", "mean": -2.03, "tensor": [[-1.92, -0.18, 0.08], [-0.18, -2.13, -0.05], [0.28, -0.16, -2.06]]}]}, "ground_state": {"method": "r²SCAN+U", "program": "dft", "energy_above_hull_meV_per_atom": 0, "magnetic_order": "antiferromagnetic"}, "notes_on_the_results": {"notes": ["Where the gap without exact exchange is narrow or closed, as it is here, HSE06's electronic permittivity can be far off."]}, "run_times": {"this_property": ["HSE06 single point (28 atoms, 30 k-points, spin-polarised): 44 s on 16 vCPUs (AMD EPYC).", "HSE06 DFPT permittivity and Born charges with their ground state (28 atoms, 30 k-points, further k-points of its own for the field's response, spin-polarised): 13 min on 32 vCPUs (Intel Xeon).", "Together these used 7.4 vCPU-hours."]}}